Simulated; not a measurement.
{"formula": "Ag2SiSe3", "space_group": "P2_1/c", "property": "point defect", "of": {"defect": "Se vacancy", "site": ["Se", "4e", 0.0387, 0.7473, 0.8476]}, "method": {"name": "HSE06 supercell at one k-point, with the atoms held where r²SCAN left them after a search in PBEsol, and corrected for its size", "program": "VASP 6.6.1, with our DFT code for the band gap and the permittivities, and pydefect 0.10.1 for the correction", "known_error": "Seven anion vacancies' levels were 0.5 eV from measured ones on average."}, "notes": ["Charges from +2 to 0 were calculated, in a supercell of 48 atoms whose images lie 9.8 Å apart. There, at one mean-value k-point, away from Γ, VASP relaxed nine defect structures with PBEsol, and then, with r²SCAN, the best at each charge that the defect held. A relaxation stops, often at its first step in the second functional, once it is predicted to gain under 4 meV more in the first or 8 meV in the second, and that gain is counted. One that runs out of steps may have up to 50 meV left. The size correction (after Kumagai and Oba) uses a static permittivity of 10.3 to 12.2 by axis. Of two sites it is on the one that is lowest at a charge of +2, by 0.59 eV in PBEsol. Its other charges were started only there, and on another site its levels may differ.", "Only the nearest neighbours are listed, so longer bonds may be left out.", "The remaining notes are on the crystal's structure and ground state.", "r²SCAN puts Cu's and Ag's filled d levels too high, so such a compound's gap is typically 0.6 to 1.1 eV too narrow, and can close."], "caution": "Some of these results are doubtful; see the notes after them.", "structure": {"cell": {"a": 6.865, "b": 6.967, "c": 13.838, "beta": 117.86}, "sites": [["Ag", "4e", 0.013, 0.1344, 0.3654], ["Ag", "4e", 0.266, 0.5412, 0.7605], ["Si", "4e", 0.341, 0.6551, 0.4993], ["Se", "4e", 0.0387, 0.7473, 0.8476], ["Se", "4e", 0.3448, 0.1772, 0.0239], ["Se", "4e", 0.3874, 0.6964, 0.1523]], "relaxed_in": "r²SCAN", "starting_structure": "a guess, made by putting other elements into another crystal's structure, and relaxing or resizing it with learned potentials"}, "values": {"host_band_gap_eV": 1.68, "stable_charges": [2, 0], "further_charges_may_be_stable": true, "transition_levels": [{"charges": "+2/0", "above_valence_band_eV": 0.27, "below_conduction_band_eV": 1.42}]}, "ground_state": {"method": "r²SCAN", "program": "our DFT code", "energy_above_hull_meV_per_atom": 18, "magnetic_order": "none"}, "notes_on_the_results": {"notes": ["VASP then ran HSE06 on three of the defect's structures and on the perfect cell, with the atoms held. Those are the states that were stable in r²SCAN or might become so, and the hybrid hasn't tested any other charge. The valence-band top is the perfect cell's highest level, moved by r²SCAN's step from its k-point to the true top, and the gap of 1.7 eV is HSE06's by our DFT code.", "As the Fermi level rises through the gap, the defect's charge seems to go from +2 to 0. (+2/0) lies 0.27 eV above the valence-band top and 1.42 eV below the conduction-band bottom. It takes more than one electron at once (negative U), and there the charge +1 lies 0.21 eV higher. No negative state was found to be stable in the gap.", "Counting from the valence-band top, the study from r²SCAN's energies, in the same gap, has (+2/0) at 0.17 eV.", "At a charge of +2, one Ag atom nearby moves 1.0 Å away from the site, and then has 4 Se at 2.55 to 3.09 Å, while 3 other Ag atoms move 0.6 to 1.0 Å away from the site. At a charge of 0, one Ag atom nearby moves 1.3 Å, and then has 3 Se at 2.66 to 2.95 Å, 1 Si at 2.73 Å and 2 Ag at 2.76 to 2.98 Å, while 2 other Ag atoms move 0.7 to 0.8 Å.", "It didn't settle on every site, so a lower one may have been missed. No run was made at a negative charge, since the search stops where PBEsol shows no level of the defect's own for more electrons, so such a state isn't ruled out. That near the valence-band top, and at so high a charge, (+2/0) may not lie in the gap at all, given the error of the correction for the cell's size.", "The study in r²SCAN has these doubts, which the hybrid hasn't tested. A separate search, for the crystal's doping limits, found this defect lower, with a formation energy at the valence-band top of 4.21 eV at a charge of −2, though perhaps on another site. So a stable charge or a level may be missing or wrong here.", "The remaining notes are on the crystal's structure and ground state.", "An estimate puts this formula's other structure higher. It rests on a stored DFT result in our DFT code's r²SCAN+rVV10, shifted by a fit to the scale of our DFT code's r²SCAN. Only the shift depends on a structure that a learned potential relaxed."]}, "run_times": {"this_property": ["Our DFT code, r²SCAN single point (24 atoms, 18 k-points): 22 s on 4 vCPUs (AMD EPYC).", "Our DFT code, HSE06 single point with band energies (24 atoms, 36 k-points, bands at 3 k-points): 8.3 min on 32 vCPUs (AMD EPYC).", "Our DFT code, r²SCAN single point with band energies (24 atoms, 36 k-points, bands at 4 k-points): 13 s on 16 vCPUs (AMD EPYC).", "Our DFT code, r²SCAN DFPT Γ-point phonons, permittivity and Born charges with their ground state (24 atoms, 48 k-points, further k-points of its own for the field's response): 8.9 min on 16 vCPUs (AMD EPYC).", "pydefect, finite-size charge corrections, 10 runs: 2 to 3 s each on 4 vCPUs (AMD EPYC), summing to 22 s.", "Its runs, timed or not, include those on the perfect crystal, and the semilocal search for the defect's structures."]}}